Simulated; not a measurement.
{"formula": "Cr(BF4)2", "space_group": "C2/m", "property": "band gap", "method": {"name": "HSE06, without phonons or spin–orbit coupling", "program": "dft", "known_error": "In our tests on 44 magnetic insulators of 3d metals, HSE06 missed the measured gap, mostly an edge of absorption, by 0.7 eV on average, and was usually too wide."}, "notes": ["Whether the gap is direct is judged in the zone of the magnetic cell, which is twice as large as the crystal's primitive cell and folds its bands.", "Excitations within a partly filled d shell can absorb light far below this gap.", "The remaining notes are on the crystal's structure and ground state.", "r²SCAN+U+rVV10 can choose the wrong magnetic order, or give one to a crystal that really has none."], "caution": "The crystal's structure or ground state is in some doubt; see the notes after the results.", "values": {"band_gap_eV": 4.27, "gap_type": "direct", "least_direct_gap_eV": 4.27, "sizes_of_the_largest_moments_within_atomic_spheres_μB": {"Cr": 3.17}}, "structure": {"cell": {"a": 9.531, "b": 5.623, "c": 4.85, "beta": 106.05}, "sites": [["Cr", "2a", 0, 0, 0], ["B", "4i", 0.1995, 0, 0.6711], ["F", "4i", 0.1605, 0, 0.3599], ["F", "4i", 0.3466, 0, 0.77], ["F", "8j", 0.1321, 0.1974, 0.76]], "relaxed_in": "r²SCAN+U+rVV10 (U = 1 eV on Cr)", "starting_structure": "a calculated one from the Alexandria database"}, "ground_state": {"method": "r²SCAN+U+rVV10", "program": "dft", "energy_above_hull_meV_per_atom": 38, "band_gap_eV": 2.23, "magnetic_order": "antiferromagnetic", "kind_of_order_is_decided_in_this_method": false}, "notes_on_the_results": {"notes": ["The remaining notes are on the crystal's structure and ground state.", "The crystal lies 38 meV per atom above another structure of this formula, one from our own calculations in space group C2/m too but with its atoms arranged differently.", "The magnetic order is undecided, since the lowest states are too close to rank with confidence.", "The gap depends on the order: in r²SCAN+U+rVV10 and on the same k-points, another state, with a net moment of 4.0 μB per formula unit, has a gap that is 0.05 eV narrower."]}, "run_times": {"this_property": ["HSE06 single point with band energies (22 atoms, 36 k-points, bands at 4 k-points, spin-polarised): 39 s on 16 vCPUs (AMD EPYC)."]}}